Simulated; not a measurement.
{"formula": "Mg5Rh2Ag", "space_group": "Pbam", "property": "orbital make-up of the electronic states", "method": {"name": "r²SCAN, with Löwdin's projections of the states", "program": "our DFT code", "known_error": "In our tests on 61 crystals, our DFT code and VASP agreed within 0.05 eV on a centre and 1 point on a share nine times in ten, but another choice of orbitals often changes a share by 10 to 60% of itself, and typically moves a centre by 0.1 eV, or by 0.3 for an early metal's d and 0.7 for a metal's p."}, "notes": ["Our DFT code projects the states on free atoms' orbitals, made orthogonal by Löwdin's method, and our own script averages over energy, so counts and shares are approximate.", "A shell's centre is the mean energy of the middle 80% of its filled states, over all its element's atoms, and its marks are the means around their 10% and 90% points. Its count includes its share of the bonds, so a formally empty shell has one too.", "Energies are from the Fermi level, and states are counted down to −12 eV. A shell may have gaps between its marks, so its centre is a mean and needn't be a level. Weight in a distant band can pull a mark far out, and the centre too.", "Densities of states are of both spins, and are converged to about 5%, except beside narrow peaks and in dips. Those at the Fermi level are averaged over about 0.1 eV, so beside a steep edge they take in its tail."], "caution": "Some of these results are doubtful; see the notes after them.", "structure": {"cell": {"a": 5.616, "b": 11.031, "c": 4.336}, "sites": [["Mg", "2a", 0, 0, 0], ["Mg", "4g", 0.0952, 0.2612, 0], ["Mg", "4h", 0.1893, 0.6124, 0.5], ["Rh", "4h", 0.1781, 0.8641, 0.5], ["Ag", "2c", 0, 0.5, 0]], "relaxed_in": "r²SCAN", "starting_structure": "a calculated one from the Alexandria database"}, "values": {"filled_shells": {"Rh 4d": {"electrons_per_atom": 9.0, "centre_eV": -1.98, "lower_mark_eV": -3.0, "upper_mark_eV": -0.9}, "Ag 4d": {"electrons_per_atom": 9.9, "centre_eV": -5.76, "lower_mark_eV": -6.0, "upper_mark_eV": -5.0}}, "states_at_the_fermi_level_per_eV_per_atom": 0.49, "mean_states_per_eV_per_atom_in_ranges_from_the_fermi_level": {"−1.5 to 0 eV": 0.52, "−0.3 to 0 eV": 0.53, "0 to 0.3 eV": 0.41, "0 to 1.5 eV": 0.34}, "shares_at_the_fermi_level_percent": {"Rh 4d": 38, "Ag 4d": 1, "the rest": 61}, "states_at_the_fermi_level_per_eV_per_atom_of_its_element": {"Rh 4d": 0.74, "Ag 4d": 0.037}}, "ground_state": {"method": "r²SCAN", "program": "our DFT code", "energy_above_hull_meV_per_atom": 73, "magnetic_order": "none"}, "notes_on_the_results": {"notes": ["Within 1.5 eV of the Fermi level the density of states, per eV and atom and averaged over about 0.1 eV, is highest (1.04) at the lower end of that range. Within 1.5 eV of the Fermi level it is lowest (0.26) at −0.65 eV.", "The rest of the states lies in shells that aren't named, such as most elements' outer s, or in no orbital, as between the atoms. At the Fermi level it is so large that the named shells are a poor description. Most metals' empty p shells aren't projected on, so their neighbours' counts and shares take in part of that weight."]}, "run_times": {"this_property": ["Our DFT code, r²SCAN single point with density of states (16 atoms, 224 k-points, 1,080-point k-mesh for the density of states): 29 s on 16 vCPUs (AMD EPYC)."]}}